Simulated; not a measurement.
{"step": "SiCl3* → SiCl2* + Cl*", "face": "C49-TiSi₂(021)", "about": "Part of a network of reactions for the thermal atomic layer deposition of TiSi2 on itself. The slab was cut from the crystal at rev-vdW-DF2's lattice (a = 3.537, b = 13.585, c = 3.572 Å), and is 8.6 Å thick, with its lowest 56% of atoms held and Si outermost. In rev-vdW-DF2 it had the lowest surface energy, by only 0.1%, of 34 endings of 9 low-index faces that aren't polar, each in its smallest cell, at chemical potentials midway between those of the film's equilibria with its two neighbouring solids. In rev-vdW-DF2's tests of this slab with Cl, CO and an adatom, a finer k-mesh than the energies' moved an energy of adsorption by up to 0.010 eV (0.7%), a wider cell (where the site was the same) by 0.01 eV (0.8%), and more held layers by 0.04 eV (3.3%), where the percentages are of those energies' mean size. By rev-vdW-DF2's static energies this ending would take up more Si even at the film's Si-poor limit, so a lone fragment here binds to a face that would probably be partly covered. The solid TiSi2 of a cycle's reactions is the usual form, against which this one's static energy is -0.015 eV an atom in rev-vdW-DF2. The film is taken to be this form of the crystal, though it may grow in another, or be amorphous.", "method": "Plane-wave PAW DFT in our DFT code. rev-vdW-DF2 made the structures and vibrations, from starts that learned potentials proposed, and r²SCAN+rVV10, optB88-vdW and RPBE are single points on those structures. optB88-vdW is close kin to rev-vdW-DF2, so their agreement shows little, and RPBE has no dispersion, so it binds large fragments too weakly. A star marks what is adsorbed. Each fragment is alone in its cell on a clean face, where a film that grows is crowded and rough. Energies are electronic, with no zero-point energy unless they say so. The slab is Ti30Si60, with its lowest 50 atoms held, in a cell of 1.36 nm² by 25 Å, with a dipole correction. Its k-mesh is 2×2 shifted for structures and 3×3 for energies, which are extrapolated from a Gaussian smearing of 0.2 eV. Each energy had a search for lower electronic states. rev-vdW-DF2's also tested for a magnet, and the other methods have spin only where it found one. Wavenumbers are with the slab held still, so by the reduced mass the stretch of a bond to one of its atoms is too low, by up to about half where that atom is much the lighter. Reactants and products are each at their lowest found, and apart, from runs that aren't among those timed here. Atoms count as bonded within 1.22 times the sum of their covalent radii plus 0.1 Å, and hollows of different stacking aren't told apart.", "search": "The learned potential PET-MAD began 18 scans and 40 guesses with the bonds half made, and refined the lowest, which it also tried at 24 other places. Another learned potential climbed from 32 copies of the lowest tops. DFT tried 4 of the lowest paths, and a lower one may exist. Moves between sites and conformers are taken to be faster than the step. One calculator jumped between all these structures, which is the likely cause of any warning on its trajectory's energy.", "known_errors": ["Against 15 barriers of small molecules on Ru, Rh, Ir and NiAl, derived from measurements (three are those of functionals that match molecular beams, one of them RPBE), the mean absolute error was 0.41 eV (46% of the mean size) in rev-vdW-DF2, 0.50 (55%) in r²SCAN+rVV10, 0.35 (39%) in optB88-vdW and 0.16 (18%) in RPBE. On average rev-vdW-DF2 put the 7 from the gas 0.56 eV (77%) too low, the 5 splittings on the surface 0.29 eV (31%) too low and the 3 recombinations 0.28 eV (22%) too high. In rev-vdW-DF2, 29 differences between them of over 0.2 eV (0.87 on average) were 58% off, and 86% had the right sign. So rev-vdW-DF2 missed our pass mark (0.2 eV and 25%, with differences under 50% off and 85% right in sign). RPBE met it. Trends between faces are barely tested. No measured case had a halogen, a precursor or a large ligand, or was on Mo or a silicide.", "A random 162 steps were searched again on PET-MAD alone, about three times as hard and from another seed. In rev-vdW-DF2 its top was over 0.1 eV lower (about 14% of a typical barrier) in 24, and that much higher in 11. Only 10 of the lower ones were converged saddles that lead to the products, and those were at most 0.5 eV lower.", "As a test of the program alone, VASP made r²SCAN+rVV10 single points on the same structures for 1099 steps of smaller fragments without spin. Its barriers differed from our DFT code's by a mean 0.004 eV (0.6% of their mean size), and by at most 0.03."], "outcome": "The top is a saddle that was converged on DFT's forces, with a negative curvature along its mode. DFT relaxations from its two sides gave the structures before and after it. Those could stop at 0.05 eV/Å, so either may be a shelf and no true minimum.", "top_above_the_reactants_eV": {"rev-vdW-DF2": 0.35, "r²SCAN+rVV10": 0.55, "optB88-vdW": 0.42, "RPBE": 0.42, "range": "0.20 eV, 46% of their mean size (0.20 eV without RPBE)"}, "reaction_energy_eV": {"rev-vdW-DF2": -0.6, "r²SCAN+rVV10": -0.65, "optB88-vdW": -0.5, "RPBE": -0.47, "range": "0.18 eV, 32% of their mean size (0.15 eV without RPBE)", "signs": "agree"}, "rates": {"about": "By transition-state theory, at kT/h over the highest in free energy of the top and the two sides, with no tunnelling, diffusion or count of equivalent paths. Where two fragments meet, a constant is per site, and is to be multiplied by both coverages. The adsorbate's atoms vibrate harmonically on a rigid slab, with imaginary modes and those under 50 cm⁻¹ raised to that, which understates the entropy of what is loosely bound.", "°C": [200, 300, 400], "forward": {"rev-vdW-DF2_zero_point_change_to_the_top_eV": -0.02, "rev-vdW-DF2_prefactor_over_the_top_at_300_°C_per_s": "2.3e+12", "log10_rate_constant_per_s": {"rev-vdW-DF2": [8.8, 9.5, 9.9], "r²SCAN+rVV10": [6.8, 7.8, 8.5], "optB88-vdW": [8.1, 8.9, 9.4], "RPBE": [8.1, 8.9, 9.4], "range": [2.0, 1.7, 1.4], "range_without_RPBE": [2.0, 1.7, 1.4]}}, "backward": {"rev-vdW-DF2_zero_point_change_to_the_top_eV": -0.01, "rev-vdW-DF2_prefactor_over_the_top_at_300_°C_per_s": "4.1e+12", "log10_rate_constant_per_s": {"rev-vdW-DF2": [2.6, 4.3, 5.6], "r²SCAN+rVV10": [0.0, 2.2, 3.8], "optB88-vdW": [2.9, 4.6, 5.8], "RPBE": [3.3, 4.9, 6.1], "range": [3.3, 2.7, 2.3], "range_without_RPBE": [2.9, 2.4, 2.0]}}}, "in_rev-vdW-DF2": {"apart": {"SiCl3*": "Si to 1 Si", "Cl*": "Cl to 1 Si and 1 Ti", "SiCl2*": "Si to 2 Si"}, "along_the_path": {"before": {"eV_against_the_top_on_the_structures_mesh": -0.03, "parting_Cl1–Si2_Å": 2.15, "bonded": "Si to 1 Ti"}, "top": {"eV_against_the_top_on_the_structures_mesh": 0.0, "parting_Cl1–Si2_Å": 2.39, "bonded": "Cl to 1 Si; Si to 1 Si and 1 Ti"}, "after": {"eV_against_the_top_on_the_structures_mesh": -0.27, "parting_Cl1–Si2_Å": 3.71, "bonded": "Cl to 1 Si; Si to 1 Si and 1 Ti"}}, "at_the_top": {"bonds_to_the_slab_Å": {"Cl1–Si(s)": [2.39], "Si2–Ti(s)": [2.57], "Si2–Si(s)": [2.83]}, "own_bonds_Å": {"Cl1–Si2": 2.39, "Si2–Cl3": 2.09, "Si2–Cl4": 2.1}, "bader_charge_e": -0.65, "bader_charges_e": {"Cl1": -0.65, "Si2": 1.47, "Cl3": -0.73, "Cl4": -0.73}, "work_function_eV": {"clean": 4.95, "with_it": 5.31}, "d_band_centre_of_the_bonded_atoms_when_clean_eV": 1.01, "largest_move_of_a_slab_atom_Å": 0.09, "wavenumbers_cm-1": "22i 42 47 78 108 118 148 174 225 275 467 485", "structure_Å": "Cl1 0.00 0.00 2.38; Si2 -0.72 -2.11 1.51; Cl3 0.38 -3.34 2.79; Cl4 -2.58 -2.02 2.48; Si(s) -0.49 0.32 0.06; Ti(s) -0.30 -2.04 -1.02"}}, "run_times": ["a search for a fragment's poses with the learned potential PET-MAD (94 atoms): 528 s on 16 vCPUs (Intel Xeon).", "a search for a step's saddles with the learned potential PET-MAD (94 atoms): 1,968 s on 16 vCPUs (AMD EPYC).", "rev-vdW-DF2 search for a saddle and its ends in our DFT code, with the learned potential PET-MAD choosing the steps, 2 runs (94 atoms): 337 to 1,214 s each on 16 vCPUs (Intel Xeon).", "rev-vdW-DF2 relaxation of a slab in our DFT code (90 atoms): 52 s on 16 vCPUs (Intel Xeon).", "rev-vdW-DF2 single point on a slab in our DFT code, with a search for lower electronic states, 3 runs (90 to 94 atoms): 31 to 283 s each on 16 vCPUs (AMD EPYC, Intel Xeon).", "r²SCAN+rVV10 single point on a slab in our DFT code, with a search for lower electronic states, 2 runs (90 to 94 atoms): 119 to 193 s each on 16 vCPUs (AMD EPYC, Intel Xeon).", "optB88-vdW single point on a slab in our DFT code, with a search for lower electronic states, 2 runs (90 to 94 atoms): 33 to 68 s each on 16 vCPUs (AMD EPYC, Intel Xeon).", "RPBE single point on a slab in our DFT code, with a search for lower electronic states, 2 runs (90 to 94 atoms): 44 to 59 s each on 16 vCPUs (AMD EPYC, Intel Xeon).", "searches for saddles and their ends with a learned potential, and not DFT (94 atoms): 24 s on one shared H100.", "rev-vdW-DF2 force constants of an adsorbate by finite differences in our DFT code (94 atoms): 489 s on 16 vCPUs (Intel Xeon)."]}